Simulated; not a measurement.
{"material": "amorphous Al₆₂Ca₃₈ oxide", "family": "silicate glasses and oxynitrides", "design": {"base": "Al", "second": "Ca", "second_percent": 38, "third": null, "third_percent": 0, "fourth": null, "fourth_percent": 0, "nitrogen": 0}, "nominal_atomic_percent": {"Al": 26.84, "Ca": 16.45, "O": 56.71}, "method": "One cell of this glass, which learned potentials quenched from the melt and DFT then relaxed. One cell's values scatter about the glass's. Springs kept the hot anions from pairing. So fast a quench leaves more disorder than a real glass has, and the composition may really crystallise or unmix. VASP then calculated the cells in r²SCAN+rVV10 at one k-point, without spin. A cell counts as relaxed if no force is over 0.15 eV/Å. A learned potential proposes how the ions follow a strain or a field, and directions in which it slides are pinned. That can leave one cell's modulus a fifth too high. The moduli are Voigt's averages, an upper bound. Neighbours are counted within 1.32 times the cation's usual distance to its three nearest anions, and their means are over the cations. The mean bond length averages each kind of bond's median. The formation energy is from the elements' crystals and molecules, whose runs had their own cutoff and k-meshes, with no correction. The electrons' responses are plain r²SCAN's. The spectrum is of independent electrons on a finer mesh, with the empty bands raised by HSE06's shift. Tauc's line is fitted where α is 30,000 to 200,000 per cm, and no gap is given where it ends well below the cells' lowest transitions. The index is at 633 nm, from ε∞ in a finite field, with that spectrum's dispersion.", "check_against_measurements": {"summary": "Against measurements on dense films and bulk glasses of oxides and oxynitrides, this method's mean error, and its root-mean-square error in a change, were: density 1% low and 5% (45 cases); Young's modulus 18% low and 21% (29 cases); index 1% high and 3% (34 cases); dielectric constant κ 3% low and 37% (76 cases); Tauc gap 13% low and 23% (31 cases, and 1 with no value). Over amorphous materials of all sorts, they were 1% high and 2% for 50 bond lengths, and 1% high and 13% for 53 coordination numbers. No formation energy or thermal conductivity was compared.", "properties": {"density": {"bar": "met", "least_change_taken_as_resolved": "12%"}, "Young's modulus": {"bar": "missed, with an error in a change of 21% (23% among films), against a bar of 11% and 64% for predicting no change", "least_change_taken_as_resolved": "26%"}, "refractive index": {"bar": "missed, with an error in a change of 4.1% among films, against a bar of 3.5% and 19% for predicting no change", "least_change_taken_as_resolved": "7%"}, "dielectric constant κ": {"bar": "missed, with an error in a change of 37% (45% among films), against a bar of 15% and 90% for predicting no change", "least_change_taken_as_resolved": "57%"}, "Tauc gap": {"bar": "missed, with an error in a change of 23%, against a bar of 9% and 39% for predicting no change", "least_change_taken_as_resolved": "26%"}, "mean bond length": {"bar": "missed, with an error in a change of 2.7% among films, against a bar of 2% and 22% for predicting no change", "least_change_taken_as_resolved": "4%"}, "mean coordination number": {"bar": "missed, with an error in a change of 13% (15% among films), against a bar of 10% and 69% for predicting no change", "least_change_taken_as_resolved": "17%"}}}, "atoms_in_the_cell": {"Al": 26, "Ca": 16, "O": 55}, "density_g_per_cm3": 2.868, "youngs_modulus_gpa": 99.533, "mean_coordination": 4.714, "mean_bond_length_angstrom": 2.052, "formation_energy_ev_per_atom": -3.266, "static_dielectric_constant": 9.042, "refractive_index": 1.675, "tauc_gap_ev": 5.203, "bulk_modulus_gpa": 77.824, "shear_modulus_gpa": 38.673, "electronic_dielectric_constant": 2.754, "hse06_gap_between_levels_at_gamma_ev": 4.624, "failures": [], "structure_from_the_learned_potential": {"cubic_cell_side_angstrom": 10.886, "positions_angstrom": {"Al": [[7.1, 3.377, 6.513], [3.754, 1.652, 3.337], [8.647, 5.112, 8.471], [0.886, 1.643, 2.867], [3.702, 5.483, 9.839], [0.669, 5.965, 5.531], [4.938, 0.18, 9.59], [6.619, 5.027, 0.003], [6.168, 8.862, 4.695], [4.837, 2.914, 0.614], [6.034, 6.491, 8.077], [2.138, 3.845, 0.878], [6.422, 1.081, 4.448], [10.351, 4.626, 10.47], [0.171, 9.425, 1.804], [2.411, 3.422, 5.243], [2.455, 6.747, 1.534], [2.919, 0.66, 0.847], [0.293, 7.671, 3.747], [6.311, 8.563, 10.272], [0.506, 8.664, 6.699], [8.891, 10.347, 10.446], [2.046, 10.622, 8.791], [10.291, 0.446, 7.54], [5.712, 6.999, 2.144], [4.084, 4.574, 6.93]], "Ca": [[5.843, 4.015, 3.578], [7.75, 2.127, 9.457], [8.453, 2.469, 1.705], [9.691, 3.117, 5.073], [4.781, 1.525, 6.973], [3.989, 6.651, 4.61], [3.93, 8.564, 7.373], [0.934, 6.889, 9.254], [8.044, 6.538, 5.277], [8.956, 7.453, 0.736], [1.243, 3.577, 8.076], [0.183, 1.527, 10.506], [2.695, 9.414, 3.699], [9.382, 10.105, 4.788], [7.657, 9.694, 7.761], [6.179, 10.803, 1.685]], "O": [[1.364, 8.1, 2.171], [6.797, 1.998, 3.036], [0.922, 1.015, 8.299], [9.298, 0.477, 9.033], [3.001, 2.949, 6.83], [1.064, 3.756, 10.378], [2.961, 5.17, 8.287], [8.146, 5.469, 10.181], [4.796, 6.323, 6.834], [0.888, 10.806, 2.587], [3.828, 4.48, 5.041], [8.027, 0.562, 0.578], [4.337, 1.354, 10.836], [3.731, 10.789, 8.33], [7.018, 1.677, 5.965], [9.984, 1.161, 6.007], [5.567, 3.694, 7.293], [4.69, 1.312, 4.729], [1.805, 6.834, 4.491], [6.445, 3.268, 0.092], [2.026, 5.119, 2.002], [6.256, 7.284, 3.813], [2.16, 2.136, 4.034], [7.532, 8.746, 5.773], [2.795, 6.74, 10.648], [7.999, 8.954, 9.915], [0.636, 9.061, 4.968], [8.329, 3.53, 7.753], [5.478, 5.735, 9.661], [10.245, 2.365, 3.045], [9.866, 8.612, 2.85], [1.849, 2.077, 1.355], [6.622, 7.869, 0.959], [3.982, 7.257, 2.343], [5.219, 9.815, 10.734], [1.99, 10.744, 10.54], [9.476, 3.122, 10.757], [0.878, 4.22, 5.692], [6.681, 10.322, 3.848], [6.216, 5.359, 1.701], [4.33, 2.896, 2.276], [7.666, 6.215, 7.544], [10.375, 5.051, 8.702], [1.714, 9.087, 7.959], [9.99, 9.615, 7.14], [7.572, 4.29, 5.082], [10.313, 9.646, 0.271], [4.459, 8.914, 5.206], [0.518, 6.94, 6.974], [5.829, 8.178, 8.601], [10.668, 6.217, 0.236], [10.162, 6.386, 4.516], [6.276, 0.616, 8.612], [3.687, 0.169, 2.358], [3.683, 4.045, 10.855]]}}, "structure_relaxed_by_dft": {"cubic_cell_side_angstrom": 10.878, "positions_angstrom": {"Al": [[7.101, 3.36, 6.515], [3.755, 1.646, 3.34], [8.641, 5.113, 8.472], [0.885, 1.641, 2.864], [3.7, 5.479, 9.83], [0.665, 5.948, 5.524], [4.93, 0.183, 9.598], [6.61, 5.032, 0.003], [6.163, 8.852, 4.683], [4.836, 2.917, 0.614], [6.028, 6.5, 8.07], [2.134, 3.843, 0.877], [6.428, 1.08, 4.45], [10.358, 4.624, 10.459], [0.173, 9.416, 1.794], [2.406, 3.404, 5.246], [2.447, 6.746, 1.531], [2.911, 0.657, 0.855], [0.288, 7.659, 3.741], [6.299, 8.561, 10.265], [0.498, 8.653, 6.691], [8.888, 10.346, 10.432], [2.039, 10.61, 8.788], [10.284, 0.448, 7.527], [5.699, 6.985, 2.139], [4.082, 4.566, 6.926]], "Ca": [[5.836, 4.007, 3.59], [7.747, 2.129, 9.456], [8.451, 2.503, 1.705], [9.684, 3.114, 5.067], [4.776, 1.521, 6.979], [3.98, 6.643, 4.612], [3.928, 8.571, 7.356], [0.947, 6.874, 9.232], [8.028, 6.53, 5.277], [8.962, 7.461, 0.717], [1.24, 3.566, 8.067], [0.176, 1.524, 10.498], [2.706, 9.391, 3.688], [9.367, 10.09, 4.783], [7.645, 9.706, 7.748], [6.193, 10.827, 1.689]], "O": [[1.363, 8.093, 2.169], [6.804, 1.999, 3.037], [0.919, 1.015, 8.293], [9.289, 0.484, 9.02], [3.001, 2.941, 6.834], [1.072, 3.747, 10.361], [2.96, 5.164, 8.277], [8.141, 5.47, 10.177], [4.797, 6.316, 6.825], [0.896, 10.799, 2.569], [3.819, 4.471, 5.043], [8.046, 0.578, 0.586], [4.323, 1.359, 10.829], [3.727, 10.775, 8.334], [7.026, 1.657, 5.974], [9.981, 1.158, 5.989], [5.566, 3.682, 7.283], [4.699, 1.329, 4.732], [1.8, 6.822, 4.485], [6.443, 3.271, 0.085], [2.016, 5.12, 1.997], [6.246, 7.269, 3.806], [2.161, 2.125, 4.032], [7.517, 8.737, 5.773], [2.795, 6.736, 10.64], [7.982, 8.964, 9.902], [0.626, 9.049, 4.959], [8.327, 3.528, 7.754], [5.473, 5.731, 9.644], [10.233, 2.362, 3.043], [9.854, 8.607, 2.842], [1.851, 2.082, 1.358], [6.617, 7.822, 0.936], [3.971, 7.261, 2.346], [5.223, 9.819, 10.751], [1.984, 10.737, 10.534], [9.475, 3.124, 10.747], [0.874, 4.203, 5.689], [6.68, 10.314, 3.841], [6.183, 5.337, 1.703], [4.336, 2.885, 2.279], [7.66, 6.215, 7.542], [10.371, 5.047, 8.692], [1.707, 9.081, 7.948], [9.974, 9.609, 7.131], [7.568, 4.277, 5.084], [10.299, 9.624, 0.262], [4.455, 8.913, 5.195], [0.508, 6.928, 6.963], [5.813, 8.184, 8.594], [10.668, 6.218, 0.233], [10.145, 6.374, 4.512], [6.273, 0.619, 8.62], [3.686, 0.164, 2.363], [3.679, 4.044, 10.848]]}}, "run_times": ["melt and quench on the learned potential PET-MAD-S 1.6 (with VASP's single points, to correct its pressure), 6 runs (97 atoms): 6,050 to 8,283 s each on 4 vCPUs (AMD EPYC).", "r²SCAN+rVV10 relaxation in VASP, 6 runs (97 atoms): 185 to 441 s each on 16 vCPUs (AMD EPYC, Intel Xeon).", "r²SCAN response to a field in VASP, 4 runs (97 atoms): 1,185 to 2,096 s each on 16 vCPUs (AMD EPYC).", "r²SCAN+rVV10 force constants in VASP, 4 runs (97 atoms): 471 to 804 s each on 16 vCPUs (AMD EPYC, Intel Xeon).", "r²SCAN+rVV10 elastic constants in VASP, 6 runs (97 atoms): 607 to 1,052 s each on 16 vCPUs (AMD EPYC, Intel Xeon).", "HSE06 levels in VASP, 4 runs (97 atoms): 107 to 875 s each on 16 vCPUs (AMD EPYC, Intel Xeon).", "r²SCAN optical spectrum in VASP, 4 runs (97 atoms): 523 to 925 s each on 16 vCPUs (AMD EPYC)."]}